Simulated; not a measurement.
{"formula": "Ba2GdPuO6", "space_group": "Fm-3m", "property": "magnetic ordering temperature, exchange couplings and magnons", "method": {"name": "r²SCAN+U (U = 1 eV on Pu) fit to collinear orders' energies, with a classical Monte Carlo", "program": "The DFT code and UppASD 6.0.2", "known_error": "Our tests had too few crystals with such spins to give its error."}, "notes": ["These values belong to the calculated collinear order, which may well not be the real one, and another order would have others.", "The couplings are from the energies of collinear orders, with the relaxed crystal held. 11 runs were made, in cells of up to 20 atoms. The k-meshes have 32 to 64 points.", "The Curie–Weiss temperature is much rougher than an ordering temperature, and can have the wrong sign where couplings compete.", "The model leaves out the spins' dipolar energy, which matters where they order at a few kelvin.", "With a U the couplings and magnons may still be too strong. Classical spins order too low, which can hide that in the temperature.", "The remaining notes are on the crystal's structure and ground state.", "r²SCAN+U can choose the wrong magnetic order, or give one to a crystal that really has none."], "caution": "Some of these results are doubtful; see the notes after them.", "structure": {"cell": {"a": 8.763}, "sites": [["Ba", "8c", 0.25, 0.25, 0.25], ["Gd", "4a", 0, 0, 0], ["Pu", "4b", 0.5, 0.5, 0.5], ["O", "24e", 0.2572, 0, 0]], "relaxed_in": "r²SCAN+U (U = 1 eV on Pu)", "starting_structure": "a guess, made by putting other elements into another crystal's structure, and relaxing or resizing it with learned potentials"}, "values": {"neel_temperature_K": null}, "ground_state": {"method": "r²SCAN+U", "program": "dft", "energy_above_hull_meV_per_atom": 0, "magnetic_order": "antiferromagnetic"}, "notes_on_the_results": {"notes": ["Because of the f moments of Pu, none of the figures below is given as a value.", "They are fitted to E = −Σ J e·e over pairs of unit vectors, so a positive J favours parallel spins. There are 6 couplings, out to 8.8 Å, which take in those of longer bonds. Of the couplings, 2 are too small to tell from none, and taken as none. The fit misses the energies by 0.01 meV per spin, where those energies span 2.3 meV per spin. The spins are Gd 7.0 and Pu 3.0 μB, by the orders' net moments. Spin–orbit coupling is left out, and the functional describes the f moments of Pu badly, so what follows may be far from the truth.", "The chief couplings in meV, each with the first atom's number of such neighbours and how their spins lie: Gd–Pu +0.19 (6 at 4.38 Å, half opposed); Gd–Gd −0.05 (12 at 6.20 Å, half opposed); Pu–Pu −0.07 (12 at 6.20 Å, half opposed), −0.45 (6 at 8.76 Å, opposed).", "All of one atom's couplings add up to: Gd 0.00, Pu +2.70 meV. In such a sum each counts as positive where it favours this order. In the model, parallel spins lie 1.1 meV per spin above this order, with the structure held.", "Cooled in UppASD, the model ends in a spiral or canted state, 0.06 meV per spin below this order. That gain is 8.1% of the cooled state's energy. In that state the Gd–Pu pairs at 4.38 Å that are opposed in this order have a mean cosine of +0.02, and the Gd–Pu pairs at 4.38 Å that are parallel in this order have a mean cosine of +0.03.", "In a classical Monte Carlo (UppASD) the cooled state orders at 6.9 K, against 10 K in mean field. That state isn't the collinear order that was calculated. The order's stiffness depends on distant couplings, which stand in for all longer ones, so the Monte Carlo's figure is rough. The Curie–Weiss temperature is −0.92 K for these classical spins.", "With the same couplings, quantum spins that all had one S would have mean-field and Curie–Weiss temperatures (S + 1)/S times as large as these classical ones. But the model's moments differ in size, and if the real spins do too, no such factor holds.", "The remaining notes are on the crystal's structure and ground state.", "The ground state's moments on plutonium are the spins alone, without the orbital moments that spin–orbit coupling brings. The real moments on plutonium, and their order, may be quite different, or they may vanish."]}, "run_times": {"this_property": ["r²SCAN+U single point, 11 runs (spin-polarised): from 15 s (10 atoms, 4×4×4 k-mesh) to 70 s (20 atoms, 32 k-points) on 4 vCPUs (Intel Xeon), summing to 8.5 min.", "UppASD, classical Heisenberg Monte Carlo temperature scan with the model's ground state (4 spins and 42 couplings per cell, supercells of some thousands of spins): 24 s on 16 vCPUs (AMD EPYC).", "Together these used 40 vCPU-minutes."]}}